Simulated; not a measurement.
{"formula": "La4In5", "space_group": "P6_3/mcm", "property": "electric field gradients and quadrupole couplings", "method": {"name": "r²SCAN", "program": "dft", "known_error": "In our tests on 74 crystals, 83 quadrupole couplings of various elements lay typically 10% from the measured ones, and within 25% four times in five, though small ones can be far off."}, "notes": ["The gradients are for atoms at rest. Vzz is the tensor's principal value of largest size. A coupling is the size of eQVzz/h, for the isotope's tabulated quadrupole moment Q (Stone, IAEA, INDC(NDS)-0833, 2021). A site's number counts its element's sites in the structure's order.", "Spin–orbit coupling is left out, which can move the gradients at and beside In. In our tests it moved some heavy elements' by next to nothing, and Bi's in Bi₂Se₃ by over half."], "caution": "Some of these results are doubtful; see the notes after them.", "structure": {"cell": {"a": 9.717, "c": 6.738}, "sites": [["La", "2b", 0, 0, 0], ["La", "6g", 0.369, 0, 0.25], ["In", "4d", "1/3", "2/3", 0], ["In", "6g", 0.6955, 0, 0.25]], "relaxed_in": "r²SCAN", "starting_structure": "a calculated one from the Alexandria database"}, "values": {"sites": {"La1": {"Vzz_1e21_V_per_m2": 17.5, "asymmetry": 0.0, "isotope": "139La", "quadrupole_coupling_size_MHz": 87.2, "highest_NQR_line_MHz": 18.7}, "La2": {"Vzz_1e21_V_per_m2": 4.51, "asymmetry": 0.49, "isotope": "139La", "quadrupole_coupling_size_MHz": 22.5, "highest_NQR_line_MHz": 4.69}, "In1": {"Vzz_1e21_V_per_m2": 2.16, "asymmetry": 0.0, "Vzz_axis": "along c (towards a neighbouring In)", "isotope": "115In", "quadrupole_coupling_size_MHz": 40.3, "highest_NQR_line_MHz": 6.71}, "In2": {"Vzz_1e21_V_per_m2": 6.81, "asymmetry": 0.56, "Vzz_axis": "at right angles to c", "isotope": "115In", "quadrupole_coupling_size_MHz": 127, "highest_NQR_line_MHz": 20.6}}}, "ground_state": {"method": "r²SCAN", "program": "dft", "energy_above_hull_meV_per_atom": 109, "magnetic_order": "none"}, "notes_on_the_results": {"notes": ["By Löwdin's projections, In1's p orbital along the axis of Vzz holds 0.60 electrons, and the two across it 0.64 each on average; In2's p orbital along the axis of Vzz holds 0.65 electrons, and the two across it 0.73 each on average. These counts move charge from anions to cations, so they compare only between sites with like neighbours, and to about 0.03 electron. In our tests an imbalance of under 0.2 electron followed the gradient poorly.", "At La1 and La2, a coarser mesh of k-points may change the gradient by up to a quarter, or by 0.04 × 10²¹ V/m² where it is small."]}, "run_times": {"this_property": ["r²SCAN single point with electric field gradients, 2 runs (18 atoms): 17 s (490 k-points) and 20 s (200 k-points) on 16 vCPUs (Intel Xeon).", "r²SCAN single point (18 atoms, 200 k-points): 21 s on 16 vCPUs (Intel Xeon).", "Together these used 15 vCPU-minutes."]}}